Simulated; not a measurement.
{"formula": "KGa2PaBr8", "space_group": "P2/m", "property": "electric field gradients and quadrupole couplings", "method": {"name": "r²SCAN+rVV10", "program": "dft", "known_error": "In our tests on 74 crystals, 83 quadrupole couplings of various elements lay typically 10% from the measured ones, and within 25% four times in five, though small ones can be far off."}, "notes": ["The gradients are for atoms at rest. Vzz is the tensor's principal value of largest size. A coupling is the size of eQVzz/h, for the isotope's tabulated quadrupole moment Q (Stone, IAEA, INDC(NDS)-0833, 2021). A site's number counts its element's sites in the structure's order.", "Spin–orbit coupling is left out, which can move the gradients at and beside Pa. In our tests it moved some heavy elements' by next to nothing, and Bi's in Bi₂Se₃ by over half.", "The remaining notes are on the crystal's structure and ground state.", "Few compounds of Pa have been made, so a missing competing phase is likelier than usual.", "Where empty 5f levels set the gap, that in r²SCAN+rVV10 can be far narrower than a hybrid functional's, and we haven't tested it against measurement.", "With spin–orbit coupling a gap in r²SCAN+rVV10 is usually too narrow, so it needn't be nearer the real one than the gap without."], "caution": "Some of these results are doubtful; see the notes after them.", "structure": {"cell": {"a": 6.871, "b": 9.08, "c": 7.078, "beta": 91.12}, "sites": [["K", "1a", 0, 0, 0], ["Ga", "2l", 0.5, 0.2213, 0.5], ["Pa", "1b", 0, 0.5, 0], ["Br", "2m", 0.2594, 0, 0.3761], ["Br", "2n", 0.2051, 0.5, 0.3265], ["Br", "4o", 0.2438, 0.2882, 0.8657]], "relaxed_in": "r²SCAN+rVV10", "starting_structure": "a calculated one from the Alexandria database"}, "values": {"sites": {"K": {"Vzz_1e21_V_per_m2": 1.21, "asymmetry": 0.83, "isotope": "39K", "quadrupole_coupling_size_MHz": 1.76, "highest_NQR_line_MHz": 0.977}, "Ga": {"Vzz_1e21_V_per_m2": 5.98, "asymmetry": 0.63, "isotope": "69Ga", "quadrupole_coupling_size_MHz": 24.7, "highest_NQR_line_MHz": 13.2}, "Pa": {"Vzz_1e21_V_per_m2": null}, "Br1": {"Vzz_1e21_V_per_m2": -10.5, "asymmetry": 0.27, "Vzz_axis": "at 86° to its shortest bond (to Ga)", "isotope": "79Br", "quadrupole_coupling_size_MHz": 78.7, "highest_NQR_line_MHz": 39.8}, "Br2": {"Vzz_1e21_V_per_m2": 8.59, "asymmetry": 0.47, "Vzz_axis": "towards a neighbouring Pa", "isotope": "79Br", "quadrupole_coupling_size_MHz": 64.1, "highest_NQR_line_MHz": 33.2}, "Br3": {"Vzz_1e21_V_per_m2": 11.4, "asymmetry": 0.48, "Vzz_axis": "towards a neighbouring Pa", "isotope": "79Br", "quadrupole_coupling_size_MHz": 85.2, "highest_NQR_line_MHz": 44.2}}}, "ground_state": {"method": "r²SCAN+rVV10", "program": "dft", "energy_above_hull_meV_per_atom": 120, "magnetic_order": "none"}, "notes_on_the_results": {"notes": ["In 10²¹ V/m², Vzz comes out as −9.64 (asymmetry 0.04) at Pa. That isn't given as a value, since the f shell may be partly filled, and this calculation can't be relied on for which of its orbitals are filled.", "By Löwdin's projections, Br1's p orbital along the axis of Vzz holds 1.91 electrons, and the two across it 1.76 each on average; Br2's p orbital along the axis of Vzz holds 1.64 electrons, and the two across it 1.76 each on average; Br3's p orbital along the axis of Vzz holds 1.65 electrons, and the two across it 1.80 each on average. These counts move charge from anions to cations, so they compare only between sites with like neighbours, and to about 0.03 electron. In our tests an imbalance of under 0.2 electron followed the gradient poorly.", "Where the asymmetry is near 1, Vzz's sign and axis say little."]}, "run_times": {"this_property": ["r²SCAN+rVV10 single point with electric field gradients (12 atoms, 96 k-points): 13 s on 16 vCPUs (Intel Xeon).", "r²SCAN+rVV10 single point (12 atoms, 96 k-points): 9 s on 16 vCPUs (AMD EPYC).", "Together these used 5.9 vCPU-minutes."]}}